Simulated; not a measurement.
{"formula": "PdCu3", "space_group": "Pm-3m", "property": "Raman spectrum", "method": {"name": "harmonic modes at Γ, from force constants by perturbation theory in r²SCAN", "program": "The DFT code, with our own scripts for the modes and their symmetries", "known_error": "In our tests on 8 metals, half of 23 measured Raman lines were met within 2.1%, but three were 13 to 15% off."}, "notes": ["The k-points can move a metal's low modes far: in our tests a denser mesh raised one by half in one metal, and made a large imaginary one real in another."], "values": {"lines_allowed_by_symmetry": 0, "strongest_line_cm-1": null, "strongest_line_percent_of_area": null, "strongest_line_efficiency_1e-9_per_cm_per_sr": 0, "total_efficiency_1e-9_per_cm_per_sr": 0, "lines": [], "optical_modes_by_where_symmetry_allows_them": {"infrared": "2T1u", "neither Raman nor infrared": "T2u"}}, "structure": {"cell": {"a": 3.673}, "sites": [["Pd", "1a", 0, 0, 0], ["Cu", "3c", 0, 0.5, 0.5]], "relaxed_in": "r²SCAN", "starting_structure": "a measured one from the Crystallography Open Database"}, "ground_state": {"method": "r²SCAN", "program": "dft", "energy_above_hull_meV_per_atom": 0, "magnetic_order": "none"}, "notes_on_the_results": {"notes": ["There is no first-order Raman line. Weaker scattering by pairs of phonons isn't calculated.", "A separate calculation of its harmonic spectrum, by frozen waves, found no imaginary mode at its own wavevectors."]}, "run_times": {"this_property": ["r²SCAN DFPT Γ-point phonons with their ground state (4 atoms, 4,394 k-points): 7.1 min on 16 vCPUs (Intel Xeon)."]}}